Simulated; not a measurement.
{"formula": "Na2FeN2", "space_group": "Ibam", "property": "electric field gradients and quadrupole couplings", "method": {"name": "r²SCAN", "program": "dft", "known_error": "In our tests on 74 crystals, none a known magnet or with a U, 83 quadrupole couplings lay typically 10% from the measured ones, but small ones can be far off, and in four salts with nearly degenerate d orbitals Fe's Mössbauer splittings were mostly 1.6 to 3 times too large."}, "notes": ["The gradients are for atoms at rest. Vzz is the tensor's principal value of largest size. A coupling is the size of eQVzz/h, for the isotope's tabulated quadrupole moment Q (Stone, IAEA, INDC(NDS)-0833, 2021).", "The gradients are those of the magnetic state, whose order, uneven filling of the orbitals or slight distortion can give a site a gradient or an asymmetry that the structure's symmetry forbids. Where it makes a site's atoms differ, the largest is given. An NQR line leaves out the hyperfine field of that order, which would split it.", "The remaining notes are on the crystal's structure and ground state.", "r²SCAN can give a metal moments that are too large, or that the real one lacks, and can choose the wrong order."], "caution": "Some of these results are doubtful; see the notes after them.", "values": {"sites": {"Na": {"Vzz_1e21_V_per_m2": 1.78, "asymmetry": 0.94, "Vzz_axis": "along c", "isotope": "23Na", "quadrupole_coupling_size_MHz": 4.48, "highest_NQR_line_MHz": 2.54}, "Fe": {"Vzz_1e21_V_per_m2": 1.57, "asymmetry": 0.79}, "N": {"Vzz_1e21_V_per_m2": -2.69, "asymmetry": 0.66, "isotope": "14N", "quadrupole_coupling_size_MHz": 1.33, "highest_NQR_line_MHz": 1.22}}}, "structure": {"cell": {"a": 5.753, "b": 9.131, "c": 4.918}, "sites": [["Na", "8j", 0.1183, 0.3458, 0], ["Fe", "4a", 0, 0, 0.25], ["N", "8j", 0.198, 0.0876, 0]], "relaxed_in": "r²SCAN", "starting_structure": "a calculated one, made by putting other elements into a structure from the Materials Project or the Crystallography Open Database and relaxing it with the learned potential PET-OMat"}, "ground_state": {"method": "r²SCAN", "program": "dft", "energy_above_hull_meV_per_atom": 0, "magnetic_order": "antiferromagnetic"}, "notes_on_the_results": {"notes": ["At Fe and N, a coarser mesh of k-points may change the gradient by up to a quarter, or by 0.04 × 10²¹ V/m² where it is small.", "Where the asymmetry is near 1, Vzz's sign and axis say little.", "The remaining notes are on the crystal's structure and ground state.", "The ground state's bands, in r²SCAN, touch or overlap only slightly, and that functional can close a real gap."]}, "run_times": {"this_property": ["r²SCAN single point with electric field gradients, 2 runs (20 atoms, spin-polarised): 89 s (400 k-points) and 3.0 min (882 k-points) on 16 vCPUs (Intel Xeon)."]}}